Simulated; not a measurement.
{"formula": "NaWF6", "space_group": "C2/m", "property": "effective masses", "method": {"name": "r²SCAN+U without spin–orbit coupling or phonons, as the bare bands' conductivity masses, averaged over each edge's carriers at 300 K", "program": "The DFT code and BoltzTraP2 26.3.1"}, "notes": ["A carrier's mass is the harmonic mean over directions.", "The distance to the next band is the least at one k-point, among the states within 0.1 eV of the edge.", "A density-of-states mass is that of one band with both spins which would hold as many carriers.", "Spin–orbit coupling on its heavy atoms can change the masses markedly.", "The moments are held in their order, which a real crystal may have lost at 300 K. Another order, even of nearly the same energy, can halve or double a heavy mass.", "Values are capped at 50 mₑ. A heavier mass is only rough, and the interpolation's noise can make it far too light.", "These masses can depend strongly on the U, and with the same U two codes differed by a quarter in one of our tests. Real carriers in such a crystal may hop as small polarons, which are left out.", "Coordinates of k are in the reciprocal axes of the conventional cell.", "The remaining notes are on the crystal's structure and ground state.", "The gap in r²SCAN+U may be too narrow, but a U on Mo or W can also open a gap in a crystal that is really a metal.", "The magnetic orders were compared without spin–orbit coupling, which is strong on W, and can change which is lowest.", "r²SCAN+U can choose the wrong magnetic order, or give one to a crystal that really has none.", "A U can give moments to a compound with one d electron that really has none, as it does the metal SrVO₃, and VO₂, whose ions really pair.", "With a U, an order of the d orbitals can distort a crystal far more than it really does."], "caution": "Some of these results are doubtful; see the notes after them.", "values": {"electron_mass_mₑ": 24, "electron_masses_by_direction_mₑ": {"at 12° from the normal to the bc plane": 19, "along b": 21, "at 12° from c": 41}, "electron_density_of_states_mass_mₑ": 16, "effective_density_of_conduction_states_at_300_K_per_cm3": 1.6e+21, "conduction_bottom_at": "Γ", "distance_to_the_next_conduction_band_of_its_spin_eV": 0.0, "distance_to_the_conduction_bottom_of_the_other_spin_eV": 0.48, "hole_mass_mₑ": "over 50", "hole_masses_by_direction_mₑ": {"along b": 38, "at 8° from c": 38, "at 8° from the normal to the bc plane": "over 50"}, "hole_density_of_states_mass_mₑ": 19, "effective_density_of_valence_states_at_300_K_per_cm3": 2.1e+21, "valence_top_at": "near k = (0, 0.42, 0.5)", "distance_to_the_next_valence_band_of_its_spin_eV": "over 3", "distance_to_the_valence_top_of_the_other_spin_eV": "over 3"}, "structure": {"cell": {"a": 9.595, "b": 6, "c": 5.571, "beta": 122.66}, "sites": [["Na", "2a", 0, 0, 0], ["W", "2d", 0, 0.5, 0.5], ["F", "4i", 0.2698, 0, 0.362], ["F", "8j", 0.0479, 0.2701, 0.7679]], "relaxed_in": "r²SCAN+U (U = 3 eV on W)", "starting_structure": "a calculated one, made by putting other elements into a structure from the Materials Project or the Crystallography Open Database and relaxing it with the learned potential PET-OMat"}, "ground_state": {"method": "r²SCAN+U", "program": "dft", "energy_above_hull_meV_per_atom": 0, "magnetic_order": "ferromagnetic", "kind_of_order_is_decided_in_this_method": false}, "notes_on_the_results": {"notes": ["Holes, whose edge lies at a point near k = (0, 0.42, 0.5): 37.5 mₑ along b, 38.0 at 8° from c and 200 at 8° from the normal to the bc plane, with a harmonic mean of 52. Their density-of-states mass, that of one band with both spins which would hold as many carriers as all their valleys do, is 18.9 mₑ. At the edge's own wavevector, the next band of its spin lies 3.98 eV lower. Among the states within 0.1 eV of the edge, that vertical distance falls to about 3.82 eV. The other spin's edge lies about 3.83 eV lower.", "The remaining notes are on the crystal's structure and ground state.", "The crystal's relaxation moved far from the starting structure.", "The crystal's relaxation began in space group Fm-3m with 8 atoms in the primitive cell, and didn't keep that symmetry.", "The magnetic order is undecided, since the lowest states are too close to rank with confidence."], "on_the_method": {"known_error": "We have no test on magnets or on bands as narrow as its electrons' and holes', whose masses depend strongly on the functional and the U, and whose real carriers often hop as small polarons."}}, "run_times": {"this_property": ["r²SCAN+U single point with band energies, 4 runs (8 atoms, 320 k-points, spin-polarised): from 10 s (bands at 116 k-points) to 19 s (bands at 166 k-points) on 16 vCPUs, summing to 62 s.", "BoltzTraP2, band interpolation and Boltzmann transport (8 atoms, 5 bands, 242 irreducible k-points): 6 s on 4 vCPUs (AMD EPYC).", "Together these used 17 vCPU-minutes."]}}